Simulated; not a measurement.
{"formula": "YCoC2", "space_group": "Cc", "property": "electric field gradients and quadrupole couplings", "method": {"name": "r²SCAN", "program": "dft", "known_error": "In our tests on 74 crystals, none a known magnet or with a U, 83 quadrupole couplings lay typically 10% from the measured ones, but small ones can be far off, and in four salts with nearly degenerate d orbitals Fe's Mössbauer splittings were mostly 1.6 to 3 times too large."}, "notes": ["The gradients are for atoms at rest. Vzz is the tensor's principal value of largest size. A coupling is the size of eQVzz/h, for the isotope's tabulated quadrupole moment Q (Stone, IAEA, INDC(NDS)-0833, 2021). A site's number counts its element's sites in the structure's order.", "The gradients are those of the magnetic state, whose order, uneven filling of the orbitals or slight distortion can give a site a gradient or an asymmetry that the structure's symmetry forbids. Where it makes a site's atoms differ, the largest is given. An NQR line leaves out the hyperfine field of that order, which would split it."], "caution": "Some of these results are doubtful; see the notes after them.", "values": {"sites": {"Y": {"Vzz_1e21_V_per_m2": -2.07, "asymmetry": 0.65}, "Co": {"Vzz_1e21_V_per_m2": -4.22, "asymmetry": 0.98, "isotope": "59Co", "quadrupole_coupling_size_MHz": 42.8, "highest_NQR_line_MHz": 8.23}, "C1": {"Vzz_1e21_V_per_m2": 2.48, "asymmetry": 0.97}, "C2": {"Vzz_1e21_V_per_m2": 2.79, "asymmetry": 0.86}}}, "structure": {"cell": {"a": 5.169, "b": 5.178, "c": 7.283, "beta": 100.75}, "sites": [["Y", "4a", 0, 0.0682, 0], ["Co", "4a", 0.056, 0.4314, 0.6951], ["C", "4a", 0.3262, 0.1835, 0.7745], ["C", "4a", 0.4826, 0.0745, 0.9297]], "relaxed_in": "r²SCAN", "starting_structure": "a calculated one from the Alexandria database"}, "ground_state": {"method": "r²SCAN", "program": "dft", "energy_above_hull_meV_per_atom": 0, "magnetic_order": "antiferromagnetic", "kind_of_order_is_decided_in_this_method": false}, "notes_on_the_results": {"notes": ["By Löwdin's projections, Co's d orbitals hold 7.84 electrons, and dxy + dx²−y² − (dxz + dyz)/2 − dz² is +0.15, with z along the axis of Vzz. These counts move charge from anions to cations, so they compare only between sites with like neighbours, and to about 0.03 electron. A positive imbalance makes Vzz more positive, but uneven p orbitals, which aren't counted, often outweigh it.", "At Y, C1 and C2, a coarser mesh of k-points may change the gradient by up to a quarter, or by 0.04 × 10²¹ V/m² where it is small.", "Where the asymmetry is near 1, Vzz's sign and axis say little.", "The remaining notes are on the crystal's structure and ground state.", "The magnetic order is undecided, since the lowest states are too close to rank with confidence. DFT often gives a metal weak moments that the real one lacks, so this one's may not be real."]}, "run_times": {"this_property": ["r²SCAN single point with electric field gradients, 2 runs (16 atoms, spin-polarised): 54 s (450 k-points) and 93 s (960 k-points) on 16 vCPUs (AMD EPYC).", "r²SCAN single point (16 atoms, 490 k-points, spin-polarised): 65 s on 16 vCPUs (AMD EPYC).", "Together these used 57 vCPU-minutes."]}}